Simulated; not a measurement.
{"formula": "K2AcNb2O7", "space_group": "I4/mmm", "property": "relaxed structure and formation energy", "method": {"name": "r²SCAN", "program": "dft", "known_error": "On oxides and halides in our tests, it missed measured formation enthalpies by 0.07 eV per atom and volumes by 1% on average."}, "notes": ["A learned potential took the relaxation's first steps, and DFT finished it. No distortion of lower symmetry was looked for, except any that an order of spins or orbitals brings, so the crystal may be unstable against one.", "The values with spin–orbit coupling rest on a further run, with no atom moved. All the others leave it out.", "The hull is built from a list of measured and predicted phases of these elements, in the same method. Most of those were relaxed by a learned potential and then loosely by DFT, which in a few left the potential's cell as it was.", "In our tests the cohesive energies of 22 transition metals missed by 0.4 eV per atom on average, and a compound carries its elements' errors in proportion.", "The states at the Fermi level are averaged over about 0.1 eV.", "A label such as O1 counts that element's sites, in the structure's order.", "The formation energy is relative to bcc K, fcc Ac, bcc Nb and O₂ molecules.", "Our list of phases has no other structure of this formula, so none was compared.", "Actinium has no stable isotope, so this crystal is radioactive."], "structure": {"cell": {"a": 4.036, "c": 21.743}, "sites": [["K", "4e", 0, 0, 0.1914], ["Ac", "2a", 0, 0, 0], ["Nb", "4e", 0, 0, 0.4007], ["O", "2b", 0, 0, 0.5], ["O", "4e", 0, 0, 0.3163], ["O", "8g", 0, 0.5, 0.0859]], "relaxed_in": "r²SCAN", "before_relaxation": {"source": "a calculated one from the Alexandria database", "space_group": "I4/mmm", "cell": {"a": 4.084, "c": 22.049}, "sites": [["K", "4e", 0, 0, 0.1916], ["Ac", "2a", 0, 0, 0], ["Nb", "4e", 0, 0, 0.4017], ["O", "2b", 0, 0, 0.5], ["O", "4e", 0, 0, 0.3168], ["O", "8g", 0, 0.5, 0.0847]]}}, "values": {"formation_energy_eV_per_atom": -2.953, "energy_above_hull_meV_per_atom": 0, "cohesive_energy_eV_per_atom": 6.12, "band_gap_eV": 0.0, "states_at_fermi_level_per_eV_per_atom": 0.09, "unenhanced_sommerfeld_coefficient_mJ_per_K2_per_mol_of_atoms": 0.22, "density_g_per_cm3": 5.65, "volume_Å3_per_atom": 14.76, "magnetic_order": "none", "formation_energy_with_spin_orbit_eV_per_atom": -2.95, "band_gap_with_spin_orbit_eV": 0.0, "states_at_fermi_level_with_spin_orbit_per_eV_per_atom": 0.09, "dimensions_of_bonding": 3, "is_polar": false, "nearest_neighbours_Å": {"Nb–O": 1.84, "K–O": 2.72, "Ac–O": 2.75}, "neighbours": {"K": "9 O (1 at 2.72, 4 at 2.86 and 4 at 3.06 Å)", "Ac": "12 O (8 at 2.75 and 4 at 2.85 Å) [AcO₁₂ cuboctahedron]", "Nb": "6 O (1 at 1.84, 4 at 2.04 and 1 at 2.16 Å) [NbO₆ octahedron, uneven bonds, angles 82 to 98°]", "O1": "2 Nb at 2.16 Å (180° apart) and 4 Ac at 2.85 Å", "O2": "1 Nb at 1.84 Å and 5 K (1 at 2.72 and 4 at 2.86 Å)", "O3": "2 Nb at 2.04 Å (164° apart), 2 Ac at 2.75 Å and 2 K at 3.06 Å"}, "shortest_distances_of_other_pairs_Å": {"K–Nb": 3.49, "Ac–Nb": 3.58, "K–K": 3.83}, "lowest_mixture_of_other_formulas": [{"formula": "K2AcNb3O9", "space_group": "P4/mmm", "share_of_atoms": 0.625, "formation_energy_eV_per_atom": -2.953, "structure_is_from": "our own calculations"}, {"formula": "KAc2NbO6", "space_group": "C2/m", "share_of_atoms": 0.208, "formation_energy_eV_per_atom": -3.27, "structure_is_by_analogy": true}, {"formula": "K3NbO4", "space_group": "P-1", "share_of_atoms": 0.167, "formation_energy_eV_per_atom": -2.393, "structure_is_by_analogy": true}], "energy_above_that_mixture_meV_per_atom": -27}, "notes_on_the_results": {"notes": ["Through its 12 O, Ac shares faces with 4 Ac and 8 Nb, and corners with 4 Ac. Through its 6 O, Nb shares faces with 4 Ac, and corners with 5 Nb (Nb–O–Nb 164 to 180°). That count leaves out K.", "The relaxed crystal is itself among the listed phases, one from Alexandria.", "No lower state came from starting with parallel or opposed spins.", "Its Fermi level lies about 1.3 eV above a gap of about 2.5 eV, with 1 electron between them for every 12 atoms."]}, "run_times": {"relaxation_and_ground_state": ["The learned potential PET-MAD, first guess at the structure, which DFT may not use (12 atoms): 22 s on 4 vCPUs (AMD EPYC).", "r²SCAN single point, 9 runs: from 8 s (12 atoms, 100 k-points, light settings) to 3.9 min (12 atoms, 100 k-points, spin-polarised, light settings) on 4 vCPUs (Intel Xeon), summing to 8.2 min.", "r²SCAN single point, 3 runs (24 atoms, spin-polarised, light settings): from 50 s (100 k-points) to 78 s (64 k-points) on 16 vCPUs (Intel Xeon), summing to 3.1 min.", "r²SCAN relaxation (12 atoms, 243 k-points, 7 steps): 53 s on 16 vCPUs (Intel Xeon).", "r²SCAN single point with band energies (12 atoms, 256 k-points, bands at 119 k-points): 14 s on 16 vCPUs (Intel Xeon).", "r²SCAN single point with density of states (12 atoms, 147 k-points, 1,176-point k-mesh for the density of states): 16 s on 16 vCPUs (Intel Xeon).", "r²SCAN+SOC single point with density of states (12 atoms, 147 k-points, 1,176-point k-mesh for the density of states): 90 s on 16 vCPUs (Intel Xeon).", "Together these used 2.2 vCPU-hours."]}}